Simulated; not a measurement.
{"formula": "Tl3Y2PuSe6", "space_group": "C2/m", "property": "effective masses", "method": {"name": "r²SCAN+rVV10 without spin–orbit coupling or phonons, as the bare bands' conductivity masses, averaged over each edge's carriers at 300 K", "program": "The DFT code and BoltzTraP2 26.3.1"}, "notes": ["A carrier's mass is the harmonic mean over directions.", "The distance to the next band is the least at one k-point, among the states within 0.1 eV of the edge.", "A density-of-states mass is that of one band with both spins which would hold as many carriers.", "The moments are held in their order, which a real crystal may have lost at 300 K. Another order, even of nearly the same energy, can halve or double a heavy mass.", "Values are capped at 50 mₑ. A heavier mass is only rough, and the interpolation's noise can make it far too light.", "In reality an actinide's 5f bands are much changed by spin–orbit coupling and by correlation, which are left out, so the figures for any edge that is made of them are only a rough guide.", "Coordinates of k are in the reciprocal axes of the conventional cell.", "The remaining notes are on the crystal's structure and ground state.", "A partly filled 5f shell has several states in r²SCAN, and a calculation can end in one that is up to 0.1 eV per atom above the lowest, with another gap and another ranking of the magnetic orders.", "r²SCAN puts the filled 5f levels of plutonium too high and the empty ones too low, so the real gap may be much wider than r²SCAN's.", "r²SCAN+rVV10 can choose the wrong magnetic order, or give one to a crystal that really has none."], "caution": "Some of these results are doubtful; see the notes after them.", "structure": {"cell": {"a": 7.257, "b": 12.516, "c": 8.029, "beta": 107.43}, "sites": [["Tl", "2a", 0, 0, 0], ["Tl", "4g", 0, 0.3342, 0], ["Y", "4h", 0, 0.1667, 0.5], ["Pu", "2d", 0, 0.5, 0.5], ["Se", "4i", 0.2298, 0, 0.7063], ["Se", "8j", 0.2385, 0.3309, 0.7075]], "relaxed_in": "r²SCAN+rVV10", "starting_structure": "a calculated one from the Alexandria database"}, "values": {"electron_mass_mₑ": 12, "electron_masses_by_direction_mₑ": {"along b": 5.7, "at 12° from a": 21, "at 12° from the normal to the ab plane": "over 50"}, "electron_density_of_states_mass_mₑ": 9.3, "effective_density_of_conduction_states_at_300_K_per_cm3": 7.1e+20, "conduction_bottom_at": "near k = (0, 0.67, 0.5)", "distance_to_the_next_conduction_band_of_its_spin_eV": 0.0, "distance_to_the_conduction_bottom_of_the_other_spin_eV": 0.82, "hole_mass_mₑ": 25, "hole_masses_by_direction_mₑ": {"at 8° from [10−1]": 14, "at 2° from [101]": 36, "along b": 43}, "hole_density_of_states_mass_mₑ": 6.5, "effective_density_of_valence_states_at_300_K_per_cm3": 4.2e+20, "valence_top_at": "zone-boundary point k = (0, 1, 0.5)", "distance_to_the_next_valence_band_of_its_spin_eV": 0.05, "distance_to_the_valence_top_of_the_other_spin_eV": 0.02}, "ground_state": {"method": "r²SCAN+rVV10", "program": "dft", "energy_above_hull_meV_per_atom": 0, "magnetic_order": "ferromagnetic", "kind_of_order_is_decided_in_this_method": false}, "notes_on_the_results": {"notes": ["Electrons, whose edge lies at a point near k = (0, 0.67, 0.5): 5.72 mₑ along b, 20.7 at 12° from a and 52 at 12° from the normal to the ab plane, with a harmonic mean of 12.4. Their density-of-states mass, that of one band with both spins which would hold as many carriers as all their valleys do, is 9.28 mₑ. At the edge's own wavevector, the next band of its spin lies 0.18 eV higher. Among the states within 0.1 eV of the edge, that vertical distance falls to zero. The other spin's edge lies about 0.82 eV higher.", "HSE06 puts the conduction bottom at zone-boundary point k = (0, 1, 0), so the electrons' masses may differ from these.", "HSE06 puts the valence top at zone-boundary point k = (0, 0, 0.5), so the holes' masses may differ from these.", "The gap of these bands, 0.91 eV, is well under HSE06's, 1.83, so their edges may be other states than the real ones, or have other shapes.", "The remaining notes are on the crystal's structure and ground state.", "The ground state's moments on plutonium are the spins alone, without the orbital moments that spin–orbit coupling brings. The real moments on plutonium, and their order, may be quite different, or they may vanish.", "The magnetic order is undecided, since the lowest states are too close to rank with confidence."], "on_the_method": {"known_error": "We have no test on magnets or on bands as narrow as its electrons' and holes', whose masses depend strongly on the functional, and whose real carriers often hop as small polarons."}}, "run_times": {"this_property": ["r²SCAN+rVV10 single point with band energies, 7 runs (12 atoms, 128 k-points, spin-polarised): from 48 s (bands at 1 k-point) to 4.4 min (bands at 320 k-points) on 16 vCPUs, summing to 17 min.", "BoltzTraP2, band interpolation and Boltzmann transport (12 atoms, 7 bands, 597 irreducible k-points): 23 s on 4 vCPUs (AMD EPYC).", "Together these used 4.4 vCPU-hours."]}}